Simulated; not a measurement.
{"formula": "Cs2BaCdI6", "space_group": "Fm-3m", "property": "spin–orbit splittings at the band edges", "method": {"name": "r²SCAN with spin–orbit coupling", "program": "dft", "known_error": "In our tests on 11 semiconductors with no atom heavier than tellurium, r²SCAN's split-off energies were typically 5% under the measured ones (in Carrier and Wei, arXiv:cond-mat/0403409), while its gaps are usually too narrow, and its spin splittings have had only one test against measurement (Sakano et al., arXiv:1205.3005)."}, "notes": ["The bands, and so the gap, were made self-consistent with spin–orbit coupling, with no atom moved.", "The crystal has an inversion, which with time reversal keeps every level twofold, so no band's spins are split.", "The remaining notes are on the crystal's structure and ground state.", "The gap of a halide in r²SCAN+rVV10 is typically 25 to 35% too narrow, by our tests.", "With spin–orbit coupling a gap in r²SCAN+rVV10 is usually too narrow, so it needn't be nearer the real one than the gap without."], "caution": "Some of these results are doubtful; see the notes after them.", "structure": {"cell": {"a": 12.518}, "sites": [["Cs", "8c", 0.25, 0.25, 0.25], ["Ba", "4a", 0, 0, 0], ["Cd", "4b", 0.5, 0.5, 0.5], ["I", "24e", 0.2644, 0, 0]], "relaxed_in": "r²SCAN+rVV10", "starting_structure": "a calculated one from the Alexandria database"}, "values": {"r²SCAN_gap_without_the_coupling_eV": 2.97, "r²SCAN_gap_with_the_coupling_eV": 2.77, "valence_top_at": "Γ", "conduction_bottom_at": "Γ", "valence_spin_splitting_meV": 0, "valence_spin_splitting_coefficient_α_eV_Å": 0, "conduction_spin_splitting_meV": 0, "conduction_spin_splitting_coefficient_α_eV_Å": 0}, "ground_state": {"method": "r²SCAN+rVV10", "program": "dft", "energy_above_hull_meV_per_atom": 86, "magnetic_order": "none"}, "notes_on_the_results": {"notes": ["Without the coupling, the valence edge at Γ is a threefold level. With it, the second pair of levels there lies under 1 meV lower than the first, and the third 253 meV lower. The closest fit to one threefold level has a split-off energy of 253 meV. That doesn't count as a value, since without the coupling another level lies 359 meV lower, and the coupling here may be strong enough to mingle the two.", "Without the coupling, the conduction edge isn't a threefold level that lies clear of the other bands, so it gets no split-off energy."]}, "run_times": {"this_property": ["r²SCAN single point, 2 runs (10 atoms): 4 s (3×3×3 k-mesh) and 7 s (5×5×5 k-mesh) on 4 vCPUs (AMD EPYC).", "r²SCAN single point with band energies, 2 runs (10 atoms, 3×3×3 k-mesh): 5 s (bands at 2 k-points) and 7 s (bands at 22 k-points) on 4 vCPUs (AMD EPYC).", "r²SCAN+SOC single point with band energies (10 atoms, 3×3×3 k-mesh, with a search for the band edges over many further k-points): 7 s on 16 vCPUs (AMD EPYC).", "Together these used 3.4 vCPU-minutes."]}}